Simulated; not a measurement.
{"formula": "NiCuSn2", "space_group": "P-3m1", "property": "orbital make-up of the electronic states", "method": {"name": "r²SCAN, with Löwdin's projections of the states", "program": "our DFT code", "known_error": "In our tests on 61 crystals, our DFT code and VASP agreed within 0.05 eV on a centre and 1 point on a share nine times in ten, but another choice of orbitals often changes a share by 10 to 60% of itself, and typically moves a centre by 0.1 eV, or by 0.3 for an early metal's d and 0.7 for a metal's p."}, "notes": ["Our DFT code projects the states on free atoms' orbitals, made orthogonal by Löwdin's method, and our own script averages over energy, so counts and shares are approximate.", "A shell's centre is the mean energy of the middle 80% of its filled states, over all its element's atoms, and its marks are the means around their 10% and 90% points. Its count includes its share of the bonds, so a formally empty shell has one too.", "Energies are from the Fermi level, and states are counted down to −12 eV, or −17 for Sn 5s and Sn 5p. A shell may have gaps between its marks, so its centre is a mean and needn't be a level. Weight in a distant band can pull a mark far out, and the centre too.", "Densities of states are of both spins, and are converged to about 5%, except beside narrow peaks and in dips. Those at the Fermi level are averaged over about 0.1 eV, so beside a steep edge they take in its tail.", "The rest of the states lies in shells that aren't named, such as most elements' outer s, or in no orbital, as between the atoms. Most metals' empty p shells aren't projected on, so their neighbours' counts and shares take in part of that weight.", "These states are calculated without spin–orbit coupling, which would split Sn 5p.", "The remaining notes are on the crystal's structure and ground state.", "r²SCAN puts grey tin, the reference for Sn, about 0.1 eV per atom too far below white tin, the metal (against the real difference in Mehl et al., arXiv:2010.07168). So a metal's formation energy can be about 0.1 eV too high for each Sn atom, as our fit to measured intermetallics also finds, with a wide scatter. That changes its energy above the hull only where elemental Sn is a competing phase."], "structure": {"cell": {"a": 4.021, "c": 5.06}, "sites": [["Ni", "1a", 0, 0, 0], ["Cu", "1b", 0, 0, 0.5], ["Sn", "2d", "1/3", "2/3", 0.2332]], "relaxed_in": "r²SCAN", "starting_structure": "a guess, made by putting other elements into another crystal's structure, and relaxing or resizing it with learned potentials"}, "values": {"filled_shells": {"Ni 3d": {"electrons_per_atom": 8.9, "centre_eV": -1.98, "lower_mark_eV": -3.4, "upper_mark_eV": -1.0}, "Cu 3d": {"electrons_per_atom": 9.7, "centre_eV": -3.5, "lower_mark_eV": -4.3, "upper_mark_eV": -2.4}, "Sn 5s": {"electrons_per_atom": 1.5, "centre_eV": -7.37, "lower_mark_eV": -10.0, "upper_mark_eV": -2.6}, "Sn 5p": {"electrons_per_atom": 2.8, "centre_eV": -3.29, "lower_mark_eV": -7.4, "upper_mark_eV": -0.6}}, "states_at_the_fermi_level_per_eV_per_atom": 0.37, "mean_states_per_eV_per_atom_in_ranges_from_the_fermi_level": {"−1.5 to 0 eV": 0.63, "−0.3 to 0 eV": 0.45, "0 to 0.3 eV": 0.34, "0 to 1.5 eV": 0.33}, "shares_at_the_fermi_level_percent": {"Sn 5p": 48, "Ni 3d": 29, "Cu 3d": 7, "Sn 5s": 7, "the rest": 7}, "states_at_the_fermi_level_per_eV_per_atom_of_its_element": {"Ni 3d": 0.44, "Cu 3d": 0.11, "Sn 5s": 0.055, "Sn 5p": 0.36}}, "ground_state": {"method": "r²SCAN", "program": "our DFT code", "energy_above_hull_meV_per_atom": 11, "magnetic_order": "none"}, "notes_on_the_results": {"notes": ["Within 1.5 eV of the Fermi level the density of states, per eV and atom and averaged over about 0.1 eV, is highest (0.99) at −1.35 eV. Within 1.5 eV of the Fermi level it is lowest (0.30) at +0.60 eV."]}, "run_times": {"this_property": ["Our DFT code, r²SCAN single point with density of states (4 atoms, 700 k-points, 4,693-point k-mesh for the density of states): 27 s on 4 vCPUs (AMD EPYC)."]}}